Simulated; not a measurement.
{"formula": "ZnSnO3", "space_group": "Pnma", "property": "lattice thermal conductivity", "of": {"temperature_K": 300}, "method": {"name": "harmonic phonons by finite displacements in r²SCAN", "program": "Our DFT code for the forces and phonopy 4.13 for the interpolation, with our own scripts for the force constants and sums", "known_error": "In our tests of r²SCAN, 11 of 136 crystals with a measured structure had an imaginary mode, and in 7 crystals whose lowest mode was at 20i to 73i cm⁻¹, VASP's lay within 9 cm⁻¹ of it."}, "notes": ["The values leave out spin–orbit coupling.", "The remaining notes are on the crystal's structure and ground state.", "The gap of an oxide of Zn, Cd, In or tetravalent Sn in r²SCAN is often half the real one."], "caution": "Some of these results are doubtful; see the notes after them.", "values": {"conductivity_W_per_m_K": null}, "structure": {"cell": {"a": 5.323, "b": 7.809, "c": 5.292}, "sites": [["Zn", "4c", 0.0293, 0.25, 0.4927], ["Sn", "4a", 0, 0, 0], ["O", "4c", 0.4077, 0.25, 0.3735], ["O", "8d", 0.1727, 0.5701, 0.3317]], "relaxed_in": "r²SCAN", "starting_structure": "a calculated one from the Open Quantum Materials Database"}, "ground_state": {"method": "r²SCAN", "program": "our DFT code", "energy_above_hull_meV_per_atom": 73, "magnetic_order": "none"}, "notes_on_the_results": {"notes": ["No conductivity was calculated, since the Boltzmann equation needs every phonon to be real.", "There are imaginary modes at 1 of the 8 wavevectors that were calculated. The lowest calculated mode is 57i cm⁻¹ at Γ. It has 65% of its kinetic energy on O, 19% on Sn and 16% on Zn. O moves furthest. So the crystal would distort at 0 K, unless zero-point motion prevents it. Heat can make such a structure stable, which harmonic phonons can't show.", "The remaining notes are on the crystal's structure and ground state.", "Another structure of this formula, one from the Materials Project in space group R3c, lies 41 meV per atom below the crystal."]}, "run_times": {"this_property": ["Our DFT code, r²SCAN single point (20 atoms, 128 k-points): 27 s on 4 vCPUs (AMD EPYC).", "Our DFT code, r²SCAN single point, 80 runs: from 9 s (20 atoms, 128 k-points) to 38 s (40 atoms, 64 k-points) on 16 vCPUs, summing to 32 min.", "Our DFT code, r²SCAN DFPT permittivity and Born charges with their ground state (20 atoms, 72 k-points, further k-points of its own for the field's response): 49 s on 16 vCPUs (AMD EPYC).", "phonopy, phonon spectrum and thermal properties from given force constants (20 atoms): 4 s on 4 vCPUs (AMD EPYC).", "phonopy, phonon density of states from given force constants (20 atoms): 2 s on 4 vCPUs (AMD EPYC).", "Together these used 8.8 vCPU-hours."]}}